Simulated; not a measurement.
{"formula": "NaYbP2S6", "space_group": "P-1", "property": "relaxed structure and formation energy", "method": {"name": "r²SCAN+rVV10", "program": "dft", "known_error": "On compounds with a large volume per atom in our tests, it missed measured formation enthalpies by 0.06 eV per atom and volumes by 1.7% on average."}, "notes": ["A learned potential took the relaxation's first steps, and DFT finished it. No distortion of lower symmetry was looked for, except any that an order of spins or orbitals brings, so the crystal may be unstable against one.", "The values with spin–orbit coupling rest on a further run, with no atom moved and the spins started along c. All the others leave it out.", "The hull is built from a list of measured and predicted phases of these elements, in the same method. Most of those were relaxed by a learned potential and then loosely by DFT, which in a few left the potential's cell as it was.", "A label such as P1 counts that element's sites, in the structure's order.", "The formation energy is relative to bcc Na, fcc Yb, black P (measured enthalpies usually start from red P or else from white P, which lies higher) and orthorhombic S₈.", "r²SCAN binds trivalent Yb too weakly, by about 0.6 eV for each Yb atom beyond its usual error, and divalent YbCl₂ by 0.4, in our tests against measurement."], "caution": "Some of these results are doubtful; see the notes after them.", "values": {"formation_energy_eV_per_atom": -0.941, "energy_above_hull_meV_per_atom": 50, "cohesive_energy_eV_per_atom": 3.83, "band_gap_eV": 0.0, "states_at_fermi_level_per_eV_per_atom": null, "unenhanced_sommerfeld_coefficient_mJ_per_K2_per_mol_of_atoms": null, "density_g_per_cm3": 3.24, "volume_Å3_per_atom": 23.09, "magnetic_order": "ferromagnetic", "kind_of_order_is_decided_in_this_method": false, "net_moment_μB_per_formula_unit": 0.25, "formation_energy_with_spin_orbit_eV_per_atom": -0.94, "band_gap_with_spin_orbit_eV": 0.0, "states_at_fermi_level_with_spin_orbit_per_eV_per_atom": null, "dimensions_of_bonding": 3, "is_polar": false, "nearest_neighbours_Å": {"P–S": 1.98, "Yb–S": 2.79, "Na–S": 2.83}, "neighbours": {"Na": "6 S at 2.83 to 3.21 Å", "Yb": "7 S at 2.79 to 2.96 Å", "P1": "4 S at 1.98 to 2.30 Å", "P2": "3 S (1 at 2.01, 1 at 2.03 and 1 at 2.05 Å) and 1 P at 2.24 Å", "S1 and S2": "1 P at 1.98 to 1.99 Å, 1 Yb at 2.85 to 2.96 Å and 1 Na at 2.89 to 3.21 Å", "S3": "1 P at 2.03 Å, 1 Yb at 2.79 Å and 2 Na at 2.84 and 3.11 Å", "S4": "1 P at 2.05 Å, 1 Na at 2.83 Å and 2 Yb at 2.83 and 2.91 Å", "S5": "2 P at 2.10 and 2.30 Å (86° apart) and 1 Yb at 2.94 Å", "S6": "1 P at 2.01 Å, 1 Na at 2.83 Å and 1 Yb at 2.88 Å"}, "shortest_distances_of_other_pairs_Å": {"Yb–P": 3.29, "Na–P": 3.4}, "lowest_mixture_of_other_formulas": [{"formula": "YbPS4", "space_group": "I4_1/acd", "share_of_atoms": 0.375, "formation_energy_eV_per_atom": -1.072, "structure_is_from": "the Materials Project"}, {"formula": "Na4P2S6", "space_group": "C2/m", "share_of_atoms": 0.3, "formation_energy_eV_per_atom": -1.01, "structure_is_from": "the Materials Project"}, {"formula": "YbPS3", "space_group": "P2_1/c", "share_of_atoms": 0.188, "formation_energy_eV_per_atom": -1.239, "structure_is_by_analogy": true}, {"formula": "P4S7", "space_group": "P2_1/c", "share_of_atoms": 0.138, "formation_energy_eV_per_atom": -0.223, "structure_is_from": "the Materials Project"}], "energy_above_that_mixture_meV_per_atom": 27}, "structure": {"cell": {"a": 6.693, "b": 7.261, "c": 9.741, "alpha": 88.62, "beta": 77.33, "gamma": 88.92}, "sites": [["Na", "2i", 0.0148, 0.3806, 0.2903], ["Yb", "2i", 0.4286, 0.1221, 0.7148], ["P", "2i", 0.2887, 0.0694, 0.0671], ["P", "2i", 0.4394, 0.3945, 0.4386], ["S", "2i", 0.1725, 0.0061, 0.2682], ["S", "2i", 0.1343, 0.2459, 0.9705], ["S", "2i", 0.1737, 0.3054, 0.5632], ["S", "2i", 0.3414, 0.8087, 0.5712], ["S", "2i", 0.3814, 0.8397, 0.9413], ["S", "2i", 0.4175, 0.5163, 0.2545]], "relaxed_in": "r²SCAN+rVV10", "before_relaxation": {"source": "a calculated one from the Materials Project", "space_group": "P-1", "cell": {"a": 7.322, "b": 7.345, "c": 9.876, "alpha": 87.28, "beta": 75.24, "gamma": 87.97}, "sites": [["Na", "2i", 0.0239, 0.3725, 0.3296], ["Yb", "2i", 0.4509, 0.117, 0.7175], ["P", "2i", 0.2347, 0.0301, 0.0599], ["P", "2i", 0.4461, 0.3948, 0.441], ["S", "2i", 0.1685, 0.0031, 0.2662], ["S", "2i", 0.1706, 0.2555, 0.9675], ["S", "2i", 0.201, 0.303, 0.5733], ["S", "2i", 0.3499, 0.8085, 0.5755], ["S", "2i", 0.3559, 0.8277, 0.9452], ["S", "2i", 0.4127, 0.5162, 0.2614]]}}, "notes_on_the_results": {"notes": ["The crystal's relaxation moved far from the starting structure.", "Through its 6 S, Na shares edges with 1 Na and 2 P, and corners with 7 Yb and 2 P. Through its 7 S, Yb shares edges with 1 Yb and 3 P, and corners with 7 Na and 2 P. Through its 4 S, P1 shares edges with 1 Na, 2 Yb and 1 P. Through its 3 S, P2 shares edges with 1 Na and 1 Yb, and corners with 2 Na and 2 Yb.", "The crystal lies 50 meV per atom above another structure of this formula, a measured one (COD 1526108) in space group P-1 too but with its atoms arranged differently. That structure has a formation energy of −0.991 eV per atom and 21.9 Å³ per atom, and is listed with 20 atoms in its primitive cell. On its own mesh of k-points, that structure's gap is zero in r²SCAN+rVV10 (a full calculation may find another magnetic order, and a gap that differs by about 1 eV).", "The magnetic order is undecided, since the lowest states are too close to rank with confidence. DFT often gives a metal weak moments that the real one lacks, so this one's may not be real.", "It has no gap, as the valence and conduction bands overlap, by at least 0.14 eV. r²SCAN puts ytterbium's filled 4f states too high, which often closes a gap, and then makes its magnetic order unreliable. In that functional the crystal's electrons nearly fill whole bands, so the real one may well be a semiconductor.", "Its moment on Yb probably comes from its 4f states lying too high, since divalent Yb has none.", "No value is given for the states at the Fermi level or the Sommerfeld coefficient, since the states vary too steeply with energy there for an average to describe them."]}, "run_times": {"relaxation_and_ground_state": ["The learned potential PET-MAD, first guess at the structure, which DFT may not use (20 atoms): 15 s on 4 vCPUs (Intel Xeon).", "r²SCAN+rVV10 single point, 30 runs: from 17 s (20 atoms, 72 k-points, light settings) to 13 min (40 atoms, 96 k-points, spin-polarised) on 16 vCPUs (AMD EPYC), summing to 1.7 h.", "r²SCAN+rVV10 single point (20 atoms, 192 k-points, spin-polarised): 20 min on 32 vCPUs (AMD EPYC).", "r²SCAN+rVV10 relaxation, with its SCF unconverged, 2 runs (20 atoms, spin-polarised): 4.6 min (90 k-points) and 37 min (80 k-points, 19 steps) on 16 vCPUs (AMD EPYC).", "r²SCAN+rVV10 relaxation, 2 runs (20 atoms, spin-polarised): 17 min (90 k-points, 4 steps) and 65 min (80 k-points, 22 steps) on 32 vCPUs (AMD EPYC).", "r²SCAN+rVV10 single point, with its SCF unconverged (20 atoms, 192 k-points, spin-polarised): 13 min on 16 vCPUs (AMD EPYC).", "r²SCAN+rVV10 single point with band energies, with its SCF unconverged, 3 runs (20 atoms, 192 k-points, spin-polarised): from 8.8 min (bands at 274 k-points) to 10 min (bands at 15 k-points) on 16 vCPUs (AMD EPYC), summing to 28 min.", "r²SCAN+rVV10 single point with band energies, 3 runs (20 atoms, 192 k-points, spin-polarised): from 14 min (bands at 15 k-points) to 17 min (bands at 274 k-points) on 32 vCPUs (AMD EPYC), summing to 49 min.", "r²SCAN+rVV10 single point with density of states (20 atoms, 40 k-points, 320-point k-mesh for the density of states, spin-polarised): 4.0 min on 16 vCPUs (AMD EPYC).", "r²SCAN+rVV10+SOC single point with density of states (20 atoms, 40 k-points, 320-point k-mesh for the density of states): 26 min on 16 vCPUs (AMD EPYC).", "Together these used 137 vCPU-hours."]}}